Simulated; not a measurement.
{"material": "amorphous Sb₂₆Ge₁₈Se₅₆", "nominal_atomic_percent": {"Ge": 18.0, "Sb": 26.0, "Se": 56.0}, "how_its_cells_were_made": "A learned potential (a NEP) cooled 6 melts of about 100 atoms (starting temperature 1200 K) at 0.7 K/ps, under 0.3 GPa, and another, PET-MAD, annealed them. VASP, in r²SCAN+rVV10 without spin, then relaxed each glass's atoms and volume at 0 K. The melts were cooled under a load, which was chosen to bring six trial glasses near their measured densities. So fast a quench leaves more disorder than a real glass has, and the composition may really crystallise or unmix.", "cell": "Number 1 of 6. One cell's values scatter about the glass's.", "atoms_in_the_cell": {"Ge": 18, "Sb": 26, "Se": 56}, "structure": {"method": "A learned potential's quench, last relaxed in r²SCAN+rVV10 by our DFT code.", "cubic_cell_side_angstrom": 14.455, "positions_angstrom": {"Ge": [[8.81, 7.86, 6.42], [5.03, 13.01, 7.45], [12.52, 6.45, 13.76], [0.13, 12.11, 3.12], [1.72, 0.95, 2.71], [9.51, 5.73, 1.34], [11.21, 5.52, 6.66], [13.34, 2.82, 0.64], [8.96, 2.31, 12.21], [13.01, 5.75, 10.1], [11.37, 3.75, 10.71], [4.72, 3.43, 12.2], [10.83, 12.37, 3.35], [8.13, 13.17, 0.42], [7.57, 5.81, 5.75], [5.01, 8.57, 12.38], [10.97, 4.9, 3.24], [13.73, 1.25, 11.42]], "Sb": [[12.3, 10.46, 9.75], [14.09, 4.13, 4.59], [0.94, 13.63, 13.27], [9.67, 2.34, 7.19], [7.13, 13.49, 4.11], [4.03, 1.47, 5.54], [9.6, 7.81, 9.04], [6.12, 11.75, 11.67], [1.3, 3.21, 9.61], [5.16, 8.63, 5.05], [1.94, 6.24, 12.87], [4.48, 1.91, 0.98], [1.61, 11.97, 8.53], [5.89, 4.82, 7.67], [0.14, 10.8, 12.69], [9.02, 3.81, 4.75], [10.08, 9.38, 0.32], [4.28, 5.17, 14.23], [8.85, 2.09, 1.85], [10.09, 5.57, 13.21], [0.88, 8.33, 2.23], [1.92, 10.45, 6.03], [1.91, 6.49, 5.69], [6.63, 0.98, 9.73], [10.63, 8.81, 4.59], [10.53, 12.14, 6.98]], "Se": [[0.94, 10.14, 10.24], [8.74, 7.87, 2.04], [12.04, 10.16, 6.33], [6.05, 6.96, 13.82], [0.76, 5.69, 9.11], [1.06, 14.33, 10.71], [12.41, 12.84, 8.66], [2.15, 3.02, 1.67], [7.54, 0.98, 14.22], [4.48, 10.69, 13.39], [12.29, 2.86, 3.06], [13.44, 7.44, 11.79], [3.92, 4.02, 6.16], [12.1, 11.31, 12.19], [9.06, 0.6, 10.42], [1.9, 10.82, 2.21], [8.44, 11.8, 13.0], [0.31, 3.32, 12.04], [3.98, 1.27, 12.92], [9.42, 8.09, 12.69], [12.13, 7.3, 8.36], [9.88, 4.4, 8.73], [0.34, 12.4, 5.43], [2.84, 6.96, 3.29], [12.94, 0.09, 13.29], [6.49, 12.27, 1.85], [12.4, 1.82, 9.57], [3.32, 7.58, 11.11], [3.79, 3.79, 10.02], [12.59, 11.01, 2.47], [4.16, 11.29, 8.8], [4.82, 12.62, 5.08], [3.57, 14.12, 2.05], [6.19, 6.53, 3.97], [11.36, 13.9, 5.03], [6.93, 3.54, 11.22], [10.27, 13.66, 1.39], [14.2, 14.23, 2.06], [7.0, 9.39, 6.75], [7.25, 13.33, 8.1], [0.25, 8.47, 5.87], [12.87, 3.67, 6.81], [1.45, 1.38, 5.06], [14.12, 5.25, 0.57], [3.93, 7.47, 7.08], [6.57, 9.38, 10.77], [6.65, 1.47, 3.44], [2.11, 8.35, 14.39], [6.98, 2.33, 7.39], [3.68, 0.47, 7.93], [9.63, 10.37, 9.42], [9.11, 10.86, 4.02], [7.55, 4.34, 1.49], [12.65, 6.35, 4.13], [11.02, 2.94, 14.3], [12.38, 8.28, 0.78]]}}, "density": {"method": "The volume that VASP's r²SCAN+rVV10 gave after the learned potential's quench.", "known_error": "It was about 4% under the measured density in 32 chalcogenide glasses and films.", "g_per_cm3": 4.89}, "thermal_conductivity": {"method": "Calculated by the harmonic theory of Allen and Feldman, in r²SCAN+rVV10 without spin, by our plane-wave PAW DFT code. That relaxed the cell's atoms again at its volume, to 0.003 eV/Å, and found its force constants by perturbation theory, at 300 eV and Γ. They were interpolated to 4×4×4 wavevectors, with the long-ranged forces of the Born charges. A mode's diffusivity sums its couplings to the others by the heat flux, and we gave that sum's delta function a Gaussian's standard deviation of 0.36 meV, which is four spacings of the lower half of the modes. The modes have Bose–Einstein statistics, and the structure is frozen at every temperature. Anharmonicity, the long free paths of sound waves, any electrons' heat and a film's interfaces are left out.", "known_error": "It usually reads low, and it failed its check on changes. For about 35 chalcogenide glasses and films at room temperature, it gave a median of about 0.75 of the measured value, and 0.6 to 1.15 for eight in ten. Most bulk selenides read about 0.7, as did Ge₂Sb₂Te₅, the best-measured film, while one laboratory's films and two Te-rich glasses mostly read high. It followed the changes among bulk Ge–Ga–Se glasses, but among like tellurides it did worse than assuming none. Other temperatures are unchecked, and many such glasses soften or crystallise below 600 K.", "at_300_k_w_per_m_k": 0.149, "along_x_y_and_z_at_300_k_w_per_m_k": [0.145, 0.141, 0.16], "by_temperature_w_per_m_k": {"100 K": 0.135, "150 K": 0.143, "200 K": 0.146, "250 K": 0.148, "300 K": 0.149, "400 K": 0.15, "500 K": 0.15, "600 K": 0.151}}, "dielectric_response": {"method": "Perturbation theory in r²SCAN+rVV10 by our DFT code, on one shifted k-point, with the ions' part from the harmonic modes at Γ. One soft mode can dominate that part in a cell.", "known_error": "These weren't checked against measurements, and defect levels in a quenched cell's gap can inflate them. In 99 chalcogenide cells the electronic constant was a median 6% above that of a method in VASP, and the static one 9%.", "electronic_dielectric_constant": 9.68, "static_dielectric_constant": 17.7, "mean_born_charges_e": {"Ge": 2.2, "Sb": 2.29, "Se": -1.77}}, "run_times": ["r²SCAN+rVV10 relaxation, perturbation theory with a field and Allen–Feldman sums in our DFT code (100 atoms): 1,171 s on 16 vCPUs (AMD EPYC)."]}